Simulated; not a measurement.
{"series": "Wet etching by water, with no further water molecules: Ge(SiH₃)–SiH₃, with H or OH on the centre", "what_changes": "the number of OH groups on the centre", "about": "These values are gathered from the members' own records, and the series may have further members that aren't given here. A pair of members is compared in the methods that have both. The methods disagree on it if two put it in opposite orders, each by more than any stated margin, and it's otherwise too close to tell if one is within that margin. Signs are counted likewise. A percentage is null where the mean size is within the margin. Agreement between methods doesn't show that they're right.", "quantities": [{"quantity": "the free-energy barrier at 25 °C, in kJ/mol, as the largest rise from the separate reactants, their complex or an intermediate", "methods_and_checks": ["Each cluster is a free molecule, whose name gives the bond that breaks after a dash, or as atoms 1 and 2 of its SMILES, and one step's rate isn't a film's etch rate. The functionals' values are def2-TZVPD single points by PySCF 2.15.1, in SMD water unless another continuum is named, on B3LYP-D4's structures, which a learned potential proposed, and with B3LYP-D4's vibrations. Any CCSD(T) is Psi4 1.11's DLPNO, with MP2's correction to the basis limit and ωB97M-V's solvation. The separate reactants are the cluster alone, and the etchant with its waters, each at 1 mol/L but for water, which is pure. Every method's barrier is along the path whose top is the lowest found by ωB97M-V, though it may start from a minimum beside that path, and every method's highest free energy is on that same path, which needn't be the lowest by the other methods. These calculations missed their check against measurements. ωB97M-V's barriers are 13 kJ/mol (17%) off on average for molecules in water, and order 49 of 53 clearly different pairs rightly, but its differences are about as far off as the measured ones are large. Against films' etch rates it's 27 kJ/mol (30%) off for Si, Ge and their compounds, and 44 (54%) too low for metals' oxides. It orders only 24 of 35 clear pairs of films rightly, and wrongly makes nitride faster than silica in dilute HF, and Ge slower than Si in H₂O₂."], "members": [{"member": "GeH₂(SiH₃)–SiH₃", "note": "Direct.", "ωB97M-V": 214.6, "PBE0-D3(BJ)": 209.9, "r²SCAN-D4": 210.3, "LC-ωPBE-D3(BJ)": 232.1, "CCSD(T)": 230.1, "ωB97M-V in C-PCM": 219.3}, {"member": "Ge(SiH₃)(OH)₂–SiH₃", "note": "Direct.", "ωB97M-V": 180.3, "PBE0-D3(BJ)": 176.7, "r²SCAN-D4": 173.6, "LC-ωPBE-D3(BJ)": 195.0, "CCSD(T)": 195.2, "ωB97M-V in C-PCM": 183.7}], "agreement": {"margin": 4.0, "all methods": {"on_each_member's_sign": {"agree": 2, "disagree": 0}, "on_each_pair's_order": {"agree": 1, "disagree": 0}}, "PBE0-D3(BJ) against ωB97M-V": {"on_each_member's_sign": {"agree": 2, "disagree": 0}, "on_each_pair's_order": {"agree": 1, "disagree": 0}, "mean_difference": -4.15, "mean_absolute_difference_as_percent_of_the_mean_size": 2.1, "mean_absolute_difference_in_changes_between_members_as_percent_of_their_mean_size": 3.2}, "r²SCAN-D4 against ωB97M-V": {"on_each_member's_sign": {"agree": 2, "disagree": 0}, "on_each_pair's_order": {"agree": 1, "disagree": 0}, "mean_difference": -5.5, "mean_absolute_difference_as_percent_of_the_mean_size": 2.8, "mean_absolute_difference_in_changes_between_members_as_percent_of_their_mean_size": 7.0}, "LC-ωPBE-D3(BJ) against ωB97M-V": {"on_each_member's_sign": {"agree": 2, "disagree": 0}, "on_each_pair's_order": {"agree": 1, "disagree": 0}, "mean_difference": 16.1, "mean_absolute_difference_as_percent_of_the_mean_size": 8.2, "mean_absolute_difference_in_changes_between_members_as_percent_of_their_mean_size": 8.2}, "CCSD(T) against ωB97M-V": {"on_each_member's_sign": {"agree": 2, "disagree": 0}, "on_each_pair's_order": {"agree": 1, "disagree": 0}, "mean_difference": 15.2, "mean_absolute_difference_as_percent_of_the_mean_size": 7.7, "mean_absolute_difference_in_changes_between_members_as_percent_of_their_mean_size": 1.7}, "ωB97M-V in C-PCM against ωB97M-V": {"on_each_member's_sign": {"agree": 2, "disagree": 0}, "on_each_pair's_order": {"agree": 1, "disagree": 0}, "mean_difference": 4.05, "mean_absolute_difference_as_percent_of_the_mean_size": 2.1, "mean_absolute_difference_in_changes_between_members_as_percent_of_their_mean_size": 3.8}}}, {"quantity": "the path's highest free energy above the separate reactants at 25 °C, in kJ/mol", "methods_and_checks": ["Each cluster is a free molecule, whose name gives the bond that breaks after a dash, or as atoms 1 and 2 of its SMILES, and one step's rate isn't a film's etch rate. The functionals' values are def2-TZVPD single points by PySCF 2.15.1, in SMD water unless another continuum is named, on B3LYP-D4's structures, which a learned potential proposed, and with B3LYP-D4's vibrations. Any CCSD(T) is Psi4 1.11's DLPNO, with MP2's correction to the basis limit and ωB97M-V's solvation. The separate reactants are the cluster alone, and the etchant with its waters, each at 1 mol/L but for water, which is pure. Every method's barrier is along the path whose top is the lowest found by ωB97M-V, though it may start from a minimum beside that path, and every method's highest free energy is on that same path, which needn't be the lowest by the other methods. These calculations missed their check against measurements. ωB97M-V's barriers are 13 kJ/mol (17%) off on average for molecules in water, and order 49 of 53 clearly different pairs rightly, but its differences are about as far off as the measured ones are large. Against films' etch rates it's 27 kJ/mol (30%) off for Si, Ge and their compounds, and 44 (54%) too low for metals' oxides. It orders only 24 of 35 clear pairs of films rightly, and wrongly makes nitride faster than silica in dilute HF, and Ge slower than Si in H₂O₂."], "members": [{"member": "GeH₂(SiH₃)–SiH₃", "ωB97M-V": 214.6, "PBE0-D3(BJ)": 209.9, "r²SCAN-D4": 210.3, "LC-ωPBE-D3(BJ)": 232.1, "CCSD(T)": 230.1, "ωB97M-V in C-PCM": 219.3}, {"member": "Ge(SiH₃)(OH)₂–SiH₃", "ωB97M-V": 180.3, "PBE0-D3(BJ)": 176.7, "r²SCAN-D4": 173.6, "LC-ωPBE-D3(BJ)": 195.0, "CCSD(T)": 195.2, "ωB97M-V in C-PCM": 183.7}], "agreement": {"margin": 4.0, "all methods": {"on_each_member's_sign": {"agree": 2, "disagree": 0}, "on_each_pair's_order": {"agree": 1, "disagree": 0}}, "PBE0-D3(BJ) against ωB97M-V": {"on_each_member's_sign": {"agree": 2, "disagree": 0}, "on_each_pair's_order": {"agree": 1, "disagree": 0}, "mean_difference": -4.15, "mean_absolute_difference_as_percent_of_the_mean_size": 2.1, "mean_absolute_difference_in_changes_between_members_as_percent_of_their_mean_size": 3.2}, "r²SCAN-D4 against ωB97M-V": {"on_each_member's_sign": {"agree": 2, "disagree": 0}, "on_each_pair's_order": {"agree": 1, "disagree": 0}, "mean_difference": -5.5, "mean_absolute_difference_as_percent_of_the_mean_size": 2.8, "mean_absolute_difference_in_changes_between_members_as_percent_of_their_mean_size": 7.0}, "LC-ωPBE-D3(BJ) against ωB97M-V": {"on_each_member's_sign": {"agree": 2, "disagree": 0}, "on_each_pair's_order": {"agree": 1, "disagree": 0}, "mean_difference": 16.1, "mean_absolute_difference_as_percent_of_the_mean_size": 8.2, "mean_absolute_difference_in_changes_between_members_as_percent_of_their_mean_size": 8.2}, "CCSD(T) against ωB97M-V": {"on_each_member's_sign": {"agree": 2, "disagree": 0}, "on_each_pair's_order": {"agree": 1, "disagree": 0}, "mean_difference": 15.2, "mean_absolute_difference_as_percent_of_the_mean_size": 7.7, "mean_absolute_difference_in_changes_between_members_as_percent_of_their_mean_size": 1.7}, "ωB97M-V in C-PCM against ωB97M-V": {"on_each_member's_sign": {"agree": 2, "disagree": 0}, "on_each_pair's_order": {"agree": 1, "disagree": 0}, "mean_difference": 4.05, "mean_absolute_difference_as_percent_of_the_mean_size": 2.1, "mean_absolute_difference_in_changes_between_members_as_percent_of_their_mean_size": 3.8}}}, {"quantity": "the free energy of the whole reaction with the neutral reagent, between separate molecules with no explicit water at 25 °C, in kJ/mol", "methods_and_checks": ["Each cluster is a free molecule, whose name gives the bond that breaks after a dash, or as atoms 1 and 2 of its SMILES, and one step's rate isn't a film's etch rate. The functionals' values are def2-TZVPD single points by PySCF 2.15.1, in SMD water unless another continuum is named, on B3LYP-D4's structures, which a learned potential proposed, and with B3LYP-D4's vibrations. Any CCSD(T) is Psi4 1.11's DLPNO, with MP2's correction to the basis limit and ωB97M-V's solvation. The separate reactants are the cluster alone, and the etchant with its waters, each at 1 mol/L but for water, which is pure.", "Against eight measured equilibria, ωB97M-V's net reactions are 28 kJ/mol (109%) too favourable for the four in which HF replaces a borate's OH, and 6 (47%) off on average for the rest."], "members": [{"member": "GeH₂(SiH₃)–SiH₃", "ωB97M-V": -3.8, "PBE0-D3(BJ)": 12.1, "r²SCAN-D4": 2.0, "LC-ωPBE-D3(BJ)": 5.4, "CCSD(T)": 4.0, "ωB97M-V in C-PCM": -3.7}, {"member": "Ge(SiH₃)(OH)₂–SiH₃", "ωB97M-V": -41.9, "PBE0-D3(BJ)": -27.2, "r²SCAN-D4": -40.2, "LC-ωPBE-D3(BJ)": -33.3, "CCSD(T)": -37.3, "ωB97M-V in C-PCM": -43.0}], "agreement": {"margin": 4.0, "all methods": {"on_each_member's_sign": {"agree": 1, "disagree": 0, "too_close_to_tell": 1}, "on_each_pair's_order": {"agree": 1, "disagree": 0}}, "PBE0-D3(BJ) against ωB97M-V": {"on_each_member's_sign": {"agree": 1, "disagree": 0, "too_close_to_tell": 1}, "on_each_pair's_order": {"agree": 1, "disagree": 0}, "mean_difference": 15.3, "mean_absolute_difference_as_percent_of_the_mean_size": 67.0, "mean_absolute_difference_in_changes_between_members_as_percent_of_their_mean_size": 3.1}, "r²SCAN-D4 against ωB97M-V": {"on_each_member's_sign": {"agree": 1, "disagree": 0, "too_close_to_tell": 1}, "on_each_pair's_order": {"agree": 1, "disagree": 0}, "mean_difference": 3.75, "mean_absolute_difference_as_percent_of_the_mean_size": 16.4, "mean_absolute_difference_in_changes_between_members_as_percent_of_their_mean_size": 10.8}, "LC-ωPBE-D3(BJ) against ωB97M-V": {"on_each_member's_sign": {"agree": 1, "disagree": 0, "too_close_to_tell": 1}, "on_each_pair's_order": {"agree": 1, "disagree": 0}, "mean_difference": 8.9, "mean_absolute_difference_as_percent_of_the_mean_size": 38.9, "mean_absolute_difference_in_changes_between_members_as_percent_of_their_mean_size": 1.6}, "CCSD(T) against ωB97M-V": {"on_each_member's_sign": {"agree": 1, "disagree": 0, "too_close_to_tell": 1}, "on_each_pair's_order": {"agree": 1, "disagree": 0}, "mean_difference": 6.2, "mean_absolute_difference_as_percent_of_the_mean_size": 27.1, "mean_absolute_difference_in_changes_between_members_as_percent_of_their_mean_size": 8.4}, "ωB97M-V in C-PCM against ωB97M-V": {"on_each_member's_sign": {"agree": 1, "disagree": 0, "too_close_to_tell": 1}, "on_each_pair's_order": {"agree": 1, "disagree": 0}, "mean_difference": -0.5, "mean_absolute_difference_as_percent_of_the_mean_size": 2.6, "mean_absolute_difference_in_changes_between_members_as_percent_of_their_mean_size": 3.1}}}]}